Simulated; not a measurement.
{"title": "On ZnF₂(110), AlCl(CH₃)₂ hands one Cl to one Zn atom that has 1 already, and leaves with one of the surface's halogen atoms", "sort": "barrier of a ligand exchange", "process": "A model of a step in thermal atomic layer etching. Materials and reagents are varied systematically, so this pair needn't be a known or workable etch.", "equation": "F* + AlCl(CH₃)₂ → Cl* + AlF(CH₃)₂", "notation": "A star marks what is bound to the surface. Each gas is the one written molecule, though some would condense or form dimers, as those of Al and Ga do strongly.", "surface": "ZnF₂(110). The reacting atom is one of the top Zn atoms, chosen for its low coordination. Before any exchange it has 5 F as neighbours, of which no F is terminal. Only paths that hand the ligand to that atom were searched. It already carries 1 Cl in place of as many of the surface's F, in the lowest form that a search with the potential and DFT's relaxations found.", "series": [{"series": "On fluorides and fluorinated surfaces, AlCl(CH₃)₂ hands one Cl to a metal atom that has 1 already, and leaves with one of the surface's halogen atoms", "what_changes": "the surface", "here": "ZnF₂(110)"}, {"series": "On ZnF₂(110), a reagent hands one Cl to one Zn atom that has 1 already, and leaves with one of the surface's halogen atoms", "what_changes": "the reagent", "here": "AlCl(CH₃)₂"}, {"series": "On ZnF₂(110), AlCl(CH₃)₂ hands one Cl after another to one Zn atom", "what_changes": "the number that the atom has already", "here": 1}], "method": {"slab": "The slab was cut from the crystal, at r²SCAN+rVV10's lattice, as a stoichiometric and nonpolar one whose ending the learned potential PET-MAD chose. Both its sides were relaxed in r²SCAN+rVV10 before its lowest atoms were held. For this record DFT relaxed all but the 40 held atoms of the slab's 144 (Zn₄₈ClF₉₅), in a periodic cell of 13.24 by 14.13 Å at 62° (1.65 nm²) that is 25 Å high.", "dft": "Plane-wave PAW DFT, with a cutoff of 570 eV (around which the plane waves fade out), the Γ point alone, Gaussian smearing of 0.02 eV and a dipole correction. Each gas is one molecule in a box, at the same cutoff. Structures were converged on r²SCAN+rVV10's own forces, to 0.03 eV/Å unless a doubt says otherwise, by our optimiser, in which a learned potential only chooses the next point. Each energy is then a single point with a search for lower electronic states, magnetic ones included. The values in HSE06-D3(BJ), rev-vdW-DF2, RPBE and ωB97M-V are such single points on r²SCAN+rVV10's structures, and not those methods' own minima or saddles. RPBE has no dispersion term, so can put a state that dispersion binds, as it does a large adsorbed molecule, far too high.", "search": "Paths were searched with the potential PET-MAD (PET-MAD-S 1.6, learned from r²SCAN without spin), with D3(BJ) added. From 16 choices of reacting atoms it relaxed 256 poses with the bonds half made, tried to climb from 44 of them to saddles, and drove the bonds from 52 other starts, and found 7 paths, repeats included. The choices were of these sorts: Al goes to a bridging F of the same Zn atom; Al goes to a bridging F that isn't bonded to that Zn atom. 7 of the lowest paths were then tried in DFT. The record gives one that runs downhill from the gas if there is one, and otherwise the lowest, preferring those without side reactions. Each saddle has a negative curvature in DFT, and was followed down on both sides. A lower path, or another reaction altogether, may exist. Any barrier between the gas and the path's start wasn't searched for in DFT. Where a path's products lie above its saddle, it was ranked mostly by their energy in the potential.", "zero_point_terms": "They are harmonic, from the vibrations of 6 atoms at and around the reacting bonds, with all the others held. None is given for a value whose free molecule isn't wholly among those atoms.", "warnings": "The optimiser's points go through the program's interface for dynamics, which can warn of a trajectory's energy whenever the search jumps to an unrelated structure. A real change of electronic state at a given structure shows against its single point, and is then listed as a doubt."}, "known_errors": ["This sort missed our check against the temperatures at which chlorosilanes begin to exchange Cl for F on fluoride powders, which tests only an order. Over 14 cases, the path's highest point over the free reagent in r²SCAN+rVV10 put 16 of 22 like pairs (73%) in the measured order, where the mark was 75% and chance gives 50%. No other reagent or sort of surface was tested. Si(CH₃)₄, which doesn't react, lay above SiCl₄ on 5 of the 5 fluorides that have both values, where the mark was 5 of 6. No single step's measured barrier was found.", "A search with twice the effort and another seed led DFT to a highest saddle or a product over 0.1 eV lower in 8 of 28 repeated cases (by up to 1.19 eV), and to another sort of outcome in 3. On bare oxides alone, it found a lower one in 4 of 7. A finer k-mesh changed 14 cases' energies by 0.003 eV on average (0.4% of their mean size), and by at most 0.01.", "Molecules and crystals passed our check of the changes between like cases, against measured or tabulated enthalpies, which include the vibrations that these energies lack. r²SCAN+rVV10's mean errors, with their shares of the enthalpies' mean size, were 0.17 eV (5%) for 19 sublimations of halides, 0.10 eV (9%) for 13 gaseous dimers and adducts, 0.31 eV (33%) for 9 gas reactions that each exchange two to four F for Cl (half of it from InF₃ alone) and 0.33 eV (35%) for 4 reactions that form gaseous acetylacetonates. In the first two groups its values mostly lie above the enthalpies. On r²SCAN+rVV10's structures the four shares were 4, 8, 50 and 52% in HSE06-D3(BJ); 11, 10, 39 and 46% in rev-vdW-DF2; 43, 42, 41 and 53% in RPBE; 4, 5, 35 and 24% in ωB97M-V.", "Energies are electronic ones, extrapolated to no smearing, with no zero-point, thermal or entropy terms and no spin–orbit coupling. They hold for this slab and coverage, and the slab's size wasn't varied for this case.", "No deeper bound state was searched for in this case."], "doubts": ["Some of these results are doubtful; see the notes after them."], "reacting_bonds": {"site_and_mechanism": "Al goes to a bridging F of the same Zn atom", "bonds_to_form": ["Cl146–Zn43", "Al145–F119"], "bonds_to_break": ["Al145–Cl146"], "bonds_free_to_break_or_stay": ["F119–Zn36", "F119–Zn42", "F119–Zn43"]}, "outcome": "One saddle was found on the path. The step's largest rise is from the path's start to the products apart.", "values": [{"quantity": "barrier, with further reactions", "definition": "The energy of the saddle less that of the path's start. It isn't that of the equation as written, since other bonds have changed too (in the saddle, Zn43–Cl144 parted; in the path's start, Zn43–Cl144 parted).", "eV": {"r²SCAN+rVV10": 0.37, "HSE06-D3(BJ)": 0.42, "rev-vdW-DF2": 0.35, "RPBE": 0.42, "ωB97M-V": 0.35}, "agreement": "The slab's 4 methods with dispersion span 0.07 eV, or 19% of r²SCAN+rVV10's value.", "zero_point_term_to_add_eV": {"r²SCAN+rVV10": 0.0}}, {"quantity": "saddle's energy from the gas, with further reactions", "definition": "The energy of the saddle less that of the reactants apart. It's negative where the saddle lies below the gas's level. It isn't that of the equation as written, since other bonds have changed too (in the saddle, Zn43–Cl144 parted).", "eV": {"r²SCAN+rVV10": -1.87, "HSE06-D3(BJ)": -1.64, "rev-vdW-DF2": -1.35, "RPBE": 0.15, "ωB97M-V": -1.74}, "agreement": "The slab's 4 methods with dispersion agree on the sign, and span 0.52 eV, or 28% of r²SCAN+rVV10's value. RPBE, without dispersion, has the opposite sign to r²SCAN+rVV10."}, {"quantity": "reverse barrier, with further reactions", "definition": "The energy of the saddle less that of the path's end. It isn't that of the equation as written, since other bonds have changed too (in the saddle, Zn43–Cl144 parted; in the path's end, Zn43–Cl144 parted).", "eV": {"r²SCAN+rVV10": 0.04, "HSE06-D3(BJ)": 0.04, "rev-vdW-DF2": 0.06, "RPBE": 0.05, "ωB97M-V": 0.03}, "agreement": "The slab's 4 methods with dispersion span 0.03 eV.", "zero_point_term_to_add_eV": {"r²SCAN+rVV10": -0.01}}, {"quantity": "largest rise, with further reactions", "definition": "Each method's own largest rise from one state to a later one, between the reactants and the products, among the states that it calculated. In r²SCAN+rVV10 it's from the path's start to the products apart. It isn't that of the equation as written, since other bonds have changed too (in the surface after the step, Zn43–Cl144 parted; in the path's start, Zn43–Cl144 parted).", "eV": {"r²SCAN+rVV10": 2.67, "HSE06-D3(BJ)": 2.4, "rev-vdW-DF2": 2.06, "RPBE": 0.72, "ωB97M-V": 2.5}, "agreement": "The slab's 4 methods with dispersion span 0.61 eV, or 23% of r²SCAN+rVV10's value."}, {"quantity": "reaction energy, with further reactions", "definition": "The energy of the products apart less that of the reactants apart. It's negative where the step releases energy. The surface after was relaxed from this path's end, and may not be in its lowest form. It isn't that of the equation as written, since other bonds have changed too (in the surface after the step, Zn43–Cl144 parted).", "eV": {"r²SCAN+rVV10": 0.42, "HSE06-D3(BJ)": 0.34, "rev-vdW-DF2": 0.36, "RPBE": 0.45, "ωB97M-V": 0.42}, "agreement": "The slab's 4 methods with dispersion agree on the sign, and span 0.08 eV, or 19% of r²SCAN+rVV10's value. RPBE, without dispersion, has the same sign as r²SCAN+rVV10."}, {"quantity": "reaction energy before anything leaves, with further reactions", "definition": "The energy of the path's end less that of the reactants apart. It isn't that of the equation as written, since other bonds have changed too (in the path's end, Zn43–Cl144 parted).", "eV": {"r²SCAN+rVV10": -1.92, "HSE06-D3(BJ)": -1.68, "rev-vdW-DF2": -1.41, "RPBE": 0.1, "ωB97M-V": -1.78}, "agreement": "The slab's 4 methods with dispersion agree on the sign, and span 0.51 eV, or 27% of r²SCAN+rVV10's value. RPBE, without dispersion, has the opposite sign to r²SCAN+rVV10."}, {"quantity": "desorption energy of what leaves, with further reactions", "definition": "The energy of the products apart less that of the path's end. It includes the surface's relaxation afterwards, and no barrier to it was searched for. It isn't that of the equation as written, since other bonds have changed too (in the surface after the step, Zn43–Cl144 parted; in the path's end, Zn43–Cl144 parted).", "eV": {"r²SCAN+rVV10": 2.34, "HSE06-D3(BJ)": 2.02, "rev-vdW-DF2": 1.77, "RPBE": 0.36, "ωB97M-V": 2.19}, "agreement": "The slab's 4 methods with dispersion agree on the sign, and span 0.57 eV, or 24% of r²SCAN+rVV10's value. RPBE, without dispersion, has the same sign as r²SCAN+rVV10."}, {"quantity": "reaction energy once the surface has settled", "definition": "The same equation's energy, with the surface after in the lowest form that a separate search found for the ligand on that atom. It was relaxed by DFT, at a cutoff of 570 eV throughout, and no path to it was calculated. This record's doubts don't cover that form.", "eV": {"r²SCAN+rVV10": -0.52, "rev-vdW-DF2": -0.5, "RPBE": -0.18, "HSE06-D3(BJ)": -0.53, "ωB97M-V": -0.48}, "agreement": "The slab's 4 methods with dispersion agree on the sign, and span 0.05 eV, or 10% of r²SCAN+rVV10's value. RPBE, without dispersion, has the same sign as r²SCAN+rVV10."}], "notes": ["The potential also found a route to the products apart with no saddle, whose top it puts at -0.6 eV, so the gas may be able to leave without crossing this one.", "The bond Al145–F119 is already made at the path's start, so the reagent is chemically bound there, and any barrier to that bond's forming is unknown.", "No rate is given, since the barrier or the vibrations that were calculated don't support one."], "states": {"about": "All of these are r²SCAN+rVV10's, unless a key names another method. An atom's number is its place in the cell, and a bonded neighbour is any atom within about 1.3 times the sum of the covalent radii, which at a saddle can be a mere contact. Energies count from the surface before the step, with any arriving gas far away. An imaginary wavenumber is from DFT's curvature along a direction that the optimiser's model gave, so its size is a lower limit. A slab's gap and edges are those of the whole thin slab at its k-points, surface states and underside included, so they aren't the material's own. Where a molecule has no bound empty level, its LUMO is a state of its box. The dipole is the whole cell's, and is positive where its positive end is on top.", "in_order": [{"state": "the surface before the step", "is": "a minimum", "lengths_Å": {"F119–Zn36": 2.15, "F119–Zn42": 1.98, "F119–Zn43": 2.07}, "bonded_neighbours_Å": {"Zn36": "F132 1.92, F133 1.92, F121 2.10, F118 2.11, F119 2.15, F120 2.18", "Zn42": "F83 1.96, F97 1.98, F119 1.98, F116 1.98, F94 2.02", "Zn43": "F87 2.03, F99 2.07, F97 2.07, F119 2.07, F122 2.07, Cl144 2.54", "F119": "Zn42 1.98, Zn43 2.07, Zn36 2.15"}, "bader_charges_e": {"Zn36": 1.52, "Zn42": 1.52, "Zn43": 1.48, "F119": -0.76}, "gap_eV": {"r²SCAN+rVV10": 3.8, "HSE06-D3(BJ)": 5.44}, "band_edges_from_the_vacuum_eV": {"r²SCAN+rVV10": {"highest_filled": -8.27, "lowest_empty": -4.47}, "HSE06-D3(BJ)": {"highest_filled": -9.43, "lowest_empty": -4.0}}, "dipole_e_Å": 0.06}, {"state": "the arriving gas", "is": "a molecule of AlC₂H₆Cl", "lengths_Å": {"Al145–Cl146": 2.11}, "bonded_neighbours_Å": {"Al145": "C151 1.94, C147 1.94, Cl146 2.11", "Cl146": "Al145 2.11"}, "bader_charges_e": {"Al145": 2.36, "Cl146": -0.85}, "homo_lumo_gap_eV": {"r²SCAN+rVV10": 5.82, "HSE06-D3(BJ)": 6.49}}, {"state": "the path's start", "is": "a minimum", "energy_eV": -2.24, "lengths_Å": {"Cl146–Zn43": 2.26, "Al145–F119": 2.04, "Al145–Cl146": 2.37, "F119–Zn36": 2.1, "F119–Zn42": 2.18, "F119–Zn43": 2.17}, "bonded_neighbours_Å": {"Zn36": "F121 1.94, F118 1.95, F120 1.99, F133 2.07, F132 2.09, F119 2.10", "Zn42": "C151 2.04, F97 2.05, F94 2.08, F83 2.14, F116 2.14, F119 2.18", "Zn43": "F97 2.01, F99 2.02, F87 2.03, F122 2.12, F119 2.17, Cl146 2.26", "F119": "Al145 2.04, Zn36 2.10, Zn43 2.17, Zn42 2.18", "Al145": "F132 1.90, F133 1.97, F119 2.04, C147 1.95, C151 2.29, Cl146 2.37", "Cl146": "Zn43 2.26, Al145 2.37"}, "bader_charges_e": {"Zn36": 1.51, "Zn42": 1.36, "Zn43": 1.45, "F119": -0.84, "Al145": 2.51, "Cl146": -0.71, "sum over the atoms from the gas": 0.5}, "gap_eV": {"r²SCAN+rVV10": 2.44, "HSE06-D3(BJ)": 3.53}, "dipole_e_Å": -0.1, "other_bonds_since_the_reactants": "Zn42–C151, F132–Al145 and F133–Al145 formed, and Zn43–Cl144 parted"}, {"state": "the saddle", "is": "a saddle", "energy_eV": -1.87, "lengths_Å": {"Cl146–Zn43": 2.25, "Al145–F119": 1.91, "Al145–Cl146": 3.23, "F119–Zn36": 2.18, "F119–Zn42": 2.24, "F119–Zn43": 2.17}, "angles_deg": {"Al145–Cl146–Zn43": 72, "F119–Zn43–Cl146": 99, "Cl146–Al145–F119": 77, "Zn36–F119–Al145": 86, "Zn42–F119–Al145": 92, "Zn43–F119–Al145": 109}, "imaginary_wavenumber_per_cm": 76, "bonded_neighbours_Å": {"Zn36": "F121 1.92, F118 1.94, F120 1.97, F133 2.06, F132 2.16, F119 2.18", "Zn42": "F97 2.06, F94 2.06, F83 2.08, F116 2.11, F119 2.24, C151 2.08", "Zn43": "F97 1.99, F87 2.02, F99 2.03, F119 2.17, F122 2.19, Cl146 2.25", "F119": "Al145 1.91, Zn43 2.17, Zn36 2.18, Zn42 2.24", "Al145": "F132 1.81, F119 1.91, F133 1.95, C147 1.94, C151 2.19", "Cl146": "Zn43 2.25"}, "bader_charges_e": {"Zn36": 1.51, "Zn42": 1.39, "Zn43": 1.43, "F119": -0.86, "Al145": 2.5, "Cl146": -0.63}, "gap_eV": {"r²SCAN+rVV10": 2.86, "HSE06-D3(BJ)": 3.96}, "dipole_e_Å": 0.05, "other_bonds_since_the_reactants": "Zn42–C151, F132–Al145 and F133–Al145 formed, and Zn43–Cl144 parted"}, {"state": "the path's end", "is": "a minimum", "energy_eV": -1.92, "lengths_Å": {"Cl146–Zn43": 2.34, "Al145–F119": 1.87, "Al145–Cl146": 3.68, "F119–Zn36": 2.25, "F119–Zn42": 2.27, "F119–Zn43": 2.15}, "bonded_neighbours_Å": {"Zn36": "F121 1.92, F118 1.93, F120 1.97, F133 2.04, F132 2.18, F119 2.25", "Zn42": "F97 2.06, F94 2.06, F83 2.06, F116 2.12, F119 2.27, C151 2.08", "Zn43": "F97 2.00, F99 2.01, F87 2.04, F122 2.12, F119 2.15, Cl146 2.34", "F119": "Al145 1.87, Zn43 2.15, Zn36 2.25, Zn42 2.27", "Al145": "F132 1.79, F119 1.87, F133 1.98, C147 1.94, C151 2.19", "Cl146": "Zn43 2.34, Zn44 2.39"}, "bader_charges_e": {"Zn36": 1.51, "Zn42": 1.39, "Zn43": 1.44, "F119": -0.86, "Al145": 2.5, "Cl146": -0.6}, "gap_eV": {"r²SCAN+rVV10": 3.05, "HSE06-D3(BJ)": 4.15}, "dipole_e_Å": 0.15, "other_bonds_since_the_reactants": "Zn42–C151, Zn44–Cl146, F132–Al145 and F133–Al145 formed, and Zn43–Cl144 parted"}, {"state": "the surface after the step", "is": "a minimum", "lengths_Å": {"Cl146–Zn43": 2.34}, "bonded_neighbours_Å": {"Zn36": "F133 1.94, F132 1.97, F121 1.99, F118 2.01, F120 2.02", "Zn42": "F97 1.89, F83 1.99, F116 2.00, F94 2.04, F132 2.07", "Zn43": "F97 1.94, F122 2.06, F99 2.10, F133 2.20, F87 2.24, Cl146 2.34", "Cl146": "Zn44 2.30, Zn43 2.34"}, "bader_charges_e": {"Zn36": 1.5, "Zn42": 1.52, "Zn43": 1.45, "Cl146": -0.58}, "gap_eV": {"r²SCAN+rVV10": 3.36, "HSE06-D3(BJ)": 4.49}, "band_edges_from_the_vacuum_eV": {"r²SCAN+rVV10": {"highest_filled": -7.88, "lowest_empty": -4.52}, "HSE06-D3(BJ)": {"highest_filled": -8.54, "lowest_empty": -4.05}}, "dipole_e_Å": 0.06, "other_bonds_since_the_reactants": "Zn42–F132, Zn43–F133 and Zn44–Cl146 formed, and Zn22–F97 and Zn43–Cl144 parted"}, {"state": "the leaving gas", "is": "a molecule of AlC₂H₆F", "lengths_Å": {"Al145–F119": 1.66}, "bonded_neighbours_Å": {"F119": "Al145 1.66", "Al145": "F119 1.66, C151 1.94, C147 1.94"}, "bader_charges_e": {"F119": -0.89, "Al145": 2.41}, "homo_lumo_gap_eV": {"r²SCAN+rVV10": 6.15, "HSE06-D3(BJ)": 6.68}}]}, "structures": {"about": "Positions in Å of the reacting groups and the atoms that hold them, with the vacuum along +z. The minima and saddles are r²SCAN+rVV10's. The slab is periodic in its plane, so two bonded atoms may be printed a cell apart.", "the path's start": "Zn36 6.49 4.69 13.49; Zn42 9.95 3.10 14.13; Zn43 10.06 6.31 13.95; Zn44 9.93 9.41 13.76; F83 9.81 3.10 12.00; F87 9.85 6.27 11.93; F94 11.19 1.46 13.81; F97 11.19 4.67 13.68; F99 11.23 7.94 13.78; F116 8.65 1.43 13.85; F118 6.55 3.00 12.51; F119 8.54 4.75 13.90; F120 4.55 4.67 13.95; F121 6.55 6.38 12.53; F122 8.66 7.90 13.80; F132 6.87 3.34 15.05; F133 6.82 5.94 15.11; Al145 8.04 4.59 15.87; Cl146 9.64 6.31 16.17; C147 7.31 4.49 17.67; H148 6.97 3.48 17.92; H149 8.04 4.78 18.44; H150 6.45 5.16 17.79; C151 9.67 3.01 16.15; H152 9.04 2.18 16.47; H153 10.70 2.61 16.12; H154 9.78 3.70 16.98", "the saddle": "Zn36 6.44 4.70 13.48; Zn42 9.97 3.12 14.08; Zn43 10.10 6.38 13.88; Zn44 9.90 9.27 13.91; F83 9.80 3.11 12.01; F87 9.87 6.22 11.88; F94 11.18 1.46 13.84; F97 11.19 4.73 13.68; F99 11.32 7.94 13.42; F116 8.66 1.47 13.99; F118 6.61 3.00 12.56; F119 8.56 4.86 13.96; F120 4.53 4.64 13.98; F121 6.46 6.35 12.49; F122 8.56 7.86 13.40; F132 6.90 3.37 15.12; F133 6.79 5.96 15.08; Al145 8.03 4.62 15.78; Cl146 9.78 7.33 15.89; C147 7.66 4.97 17.65; H148 7.54 4.04 18.20; H149 8.47 5.52 18.13; H150 6.75 5.56 17.77; C151 9.87 3.48 16.12; H152 9.36 2.83 16.84; H153 10.85 2.98 15.98; H154 10.21 4.38 16.65", "the path's end": "Zn36 6.42 4.71 13.49; Zn42 9.98 3.13 14.07; Zn43 10.10 6.45 13.87; Zn44 9.91 9.26 13.97; F83 9.80 3.12 12.01; F87 9.86 6.21 11.87; F94 11.17 1.47 13.83; F97 11.17 4.77 13.72; F99 11.35 7.92 13.31; F116 8.65 1.48 13.99; F118 6.62 3.02 12.58; F119 8.59 4.92 14.02; F120 4.52 4.63 13.99; F121 6.44 6.34 12.49; F122 8.54 7.80 13.38; F132 6.90 3.36 15.14; F133 6.76 5.94 15.08; Al145 8.03 4.59 15.78; Cl146 9.92 7.74 15.81; C147 7.81 5.16 17.61; H148 7.98 4.35 18.32; H149 8.51 5.96 17.86; H150 6.80 5.55 17.78; C151 9.85 3.43 16.12; H152 9.31 2.80 16.83; H153 10.80 2.87 15.98; H154 10.24 4.30 16.66"}, "notes_on_the_results": {"doubts": ["By the path's start, Zn43–Cl144 parted too. The equation doesn't show that, and the energies include it.", "The path starts where Zn43–Cl144 parted already. No path up to there was converged, so a higher saddle may come first.", "By the saddle, Zn43–Cl144 parted too. The equation doesn't show that, so the barrier may be partly another reaction's.", "This path leaves the surface 0.94 eV above its lowest form, so its reaction energy, and any rise to its products, overstate what the exchange has to cost."]}, "run_times": ["search for low forms with the learned potential PET-MAD and D3(BJ), 2 runs (144 atoms): 1,253 to 1,503 s each on 16 vCPUs (AMD EPYC, Intel Xeon).", "r²SCAN+rVV10 relaxation, with the learned potential PET-MAD choosing the steps, 10 runs (144 atoms): 40 to 185 s each on 16 vCPUs (AMD EPYC, Intel Xeon).", "r²SCAN+rVV10 single point, with a search for lower electronic states, 13 runs (144 to 154 atoms): 68 to 160 s each on 16 vCPUs (AMD EPYC, AMD EPYC 9755, Intel Xeon 6975P-C).", "search for a molecule's low forms with the learned potential OrbMol-v2, 2 runs (10 atoms): 18 to 21 s each on 8 vCPUs (AMD EPYC).", "search for the step's paths with the learned potential PET-MAD and D3(BJ) (154 atoms): 10,175 s on 16 vCPUs (Intel Xeon).", "r²SCAN+rVV10 relaxation of a molecule in the DFT code, with the learned potential PET-MAD choosing the steps, 3 runs (10 atoms): 19 to 35 s each on 8 vCPUs (AMD EPYC, AMD EPYC 9755).", "r²SCAN+rVV10 single point of a molecule in the DFT code, with a search for lower electronic states, 5 runs (10 atoms): 26 to 54 s each on 8 vCPUs (AMD EPYC, Intel Xeon).", "r²SCAN+rVV10 search for saddles and their ends in the DFT code, with the learned potential PET-MAD choosing the steps, 3 runs (154 atoms): 485 to 6,634 s each on 16 vCPUs (AMD EPYC, Intel Xeon, Intel Xeon 6975P-C).", "rev-vdW-DF2 single point of a molecule in the DFT code, with a search for lower electronic states, 4 runs (10 atoms): 18 to 41 s each on 8 vCPUs (AMD EPYC, AMD EPYC 9755).", "RPBE single point of a molecule in the DFT code, with a search for lower electronic states, 4 runs (10 atoms): 11 to 25 s each on 8 vCPUs (AMD EPYC, AMD EPYC 9755).", "HSE06-D3(BJ) single point of a molecule in the DFT code, with a search for lower electronic states, 4 runs (10 atoms): 27 to 37 s each on 8 vCPUs (AMD EPYC).", "ωB97M-V single point of a molecule in the DFT code, with a search for lower electronic states, 2 runs (10 atoms): 50 to 63 s each on 8 vCPUs (AMD EPYC).", "rev-vdW-DF2 single point, with a search for lower electronic states, 4 runs (144 atoms): 45 to 61 s each on 16 vCPUs (AMD EPYC).", "RPBE single point, with a search for lower electronic states, 4 runs (144 atoms): 37 to 59 s each on 16 vCPUs (AMD EPYC).", "HSE06-D3(BJ) single point, with a search for lower electronic states (144 atoms): 19 s on one H100.", "ωB97M-V single point, with a search for lower electronic states, 2 runs (144 atoms): 44 to 46 s each on one H100.", "rev-vdW-DF2 single points on 4 structures in the DFT code, with a search for lower electronic states (154 atoms): 216 s on 16 vCPUs (AMD EPYC).", "RPBE single points on 4 structures in the DFT code, with a search for lower electronic states (154 atoms): 255 s on 16 vCPUs (AMD EPYC).", "HSE06-D3(BJ) single points on 4 structures in the DFT code, with a search for lower electronic states (154 atoms): 75 s on one H100.", "ωB97M-V single points on 4 structures in the DFT code, with a search for lower electronic states (154 atoms): 178 s on one H100.", "r²SCAN+rVV10 force constants by finite differences in the DFT code, 5 runs (144 to 154 atoms): 287 to 858 s each on 16 vCPUs (AMD EPYC, AMD EPYC 9755, Intel Xeon, Intel Xeon 6975P-C).", "r²SCAN+rVV10 force constants by finite differences in the DFT code, 2 runs (10 atoms): 108 to 123 s each on 8 vCPUs (AMD EPYC 9755).", "HSE06-D3(BJ) single point, with a search for lower electronic states, 3 runs (144 atoms): 18 s each on one H200.", "ωB97M-V single point, with a search for lower electronic states, 2 runs (144 atoms): 44 to 46 s each on one H200.", "r²SCAN+rVV10 relaxation of a molecule in the DFT code, with the learned potential OrbMol-v2 choosing the steps, 2 runs (10 atoms): 19 to 28 s each on 16 vCPUs (AMD EPYC).", "a run of the DFT code that needed more memory, 2 runs (10 atoms): 33 to 49 s each on 8 vCPUs (AMD EPYC).", "ωB97M-V single point of a molecule in the DFT code, with a search for lower electronic states, 2 runs (10 atoms): 17 to 19 s each on one H200."]}